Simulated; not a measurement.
{"formula": "Ti8GaGe2", "space_group": "C2/m", "property": "orbital make-up of the electronic states", "method": {"name": "r²SCAN, with Löwdin's projections of the states", "program": "our DFT code", "known_error": "In our tests on 61 crystals, our DFT code and VASP agreed within 0.05 eV on a centre and 1 point on a share nine times in ten, but another choice of orbitals often changes a share by 10 to 60% of itself, and typically moves a centre by 0.1 eV, or by 0.3 for an early metal's d and 0.7 for a metal's p."}, "notes": ["Our DFT code projects the states on free atoms' orbitals, made orthogonal by Löwdin's method, and our own script averages over energy, so counts and shares are approximate.", "A shell's centre is the mean energy of the middle 80% of its filled states, over all its element's atoms, and its marks are the means around their 10% and 90% points. Its count includes its share of the bonds, so a formally empty shell has one too.", "Energies are from the Fermi level, and states are counted down to −17 eV. A shell may have gaps between its marks, so its centre is a mean and needn't be a level. Weight in a distant band can pull a mark far out, and the centre too.", "Densities of states are of both spins, and are converged to about 5%, except beside narrow peaks and in dips. Those at the Fermi level are averaged over about 0.1 eV, so beside a steep edge they take in its tail.", "The rest of the states lies in shells that aren't named, such as most elements' outer s, or in no orbital, as between the atoms. Most metals' empty p shells aren't projected on, so their neighbours' counts and shares take in part of that weight.", "The remaining notes are on the crystal's structure and ground state.", "r²SCAN can give a metal moments that are too large, or that the real one lacks, and can choose the wrong order."], "values": {"filled_shells": {"Ti 3d": {"electrons_per_atom": 2.9, "centre_eV": -1.43, "lower_mark_eV": -3.7, "upper_mark_eV": -0.3}, "Ga 4s": {"electrons_per_atom": 1.2, "centre_eV": -6.94, "lower_mark_eV": -7.6, "upper_mark_eV": -4.4}, "Ga 4p": {"electrons_per_atom": 2.8, "centre_eV": -2.47, "lower_mark_eV": -4.4, "upper_mark_eV": -1.0}, "Ge 4s": {"electrons_per_atom": 1.4, "centre_eV": -9.29, "lower_mark_eV": -10.1, "upper_mark_eV": -6.5}, "Ge 4p": {"electrons_per_atom": 3.3, "centre_eV": -3.2, "lower_mark_eV": -4.7, "upper_mark_eV": -1.4}}, "states_at_the_fermi_level_per_eV_per_atom": 0.54, "mean_states_per_eV_per_atom_in_ranges_from_the_fermi_level": {"−1.5 to 0 eV": 1.04, "−0.3 to 0 eV": 0.69, "0 to 0.3 eV": 0.66, "0 to 1.5 eV": 0.98}, "shares_at_the_fermi_level_percent": {"Ti 3d": 88, "Ge 4p": 3, "Ga 4p": 2, "the rest": 7}, "states_at_the_fermi_level_per_eV_per_atom_of_its_element": {"Ti 3d": 0.65, "Ga 4s": 0.005, "Ga 4p": 0.089, "Ge 4s": 0.009, "Ge 4p": 0.1}}, "structure": {"cell": {"a": 14.525, "b": 4.006, "c": 6.839, "beta": 114.15}, "sites": [["Ti", "4i", 0.0885, 0, 0.4509], ["Ti", "4i", 0.1763, 0, 0.9166], ["Ti", "4i", 0.3401, 0, 0.7618], ["Ti", "4i", 0.4605, 0, 0.2404], ["Ga", "2a", 0, 0, 0], ["Ge", "4i", 0.2955, 0, 0.3334]], "relaxed_in": "r²SCAN", "starting_structure": "a calculated one from the Alexandria database"}, "ground_state": {"method": "r²SCAN", "program": "our DFT code", "energy_above_hull_meV_per_atom": 76, "magnetic_order": "antiferromagnetic"}, "notes_on_the_results": {"notes": ["Within 1.5 eV of the Fermi level the density of states, per eV and atom and averaged over about 0.1 eV, is highest (1.41) at −1.15 eV. It stays above half of that from −1.63 to −0.18 eV, which reaches beyond those 1.5 eV. Within 1.5 eV of the Fermi level it is lowest (0.53) at −0.05 eV."]}, "run_times": {"this_property": ["Our DFT code, r²SCAN single point with density of states (22 atoms, 9×9×9 k-mesh, 17×17×17 k-mesh for the density of states, spin-polarised): 34 min on 16 vCPUs (Intel Xeon)."]}}